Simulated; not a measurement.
{"material": "amorphous Ga₀.₉In₀.₁O₁.₅ on Si", "family": "amorphous insulators on silicon, germanium and other cubic channels", "design": {"channel": "Si", "host": "Ga", "guest": "In", "share": 0.1, "nitrogen": 0}, "what": "one cell of amorphous Ga₀.₉In₀.₁O₁.₅", "formula": "Ga45In5O75", "method": "Quenched from the melt with the learned potential PET-MAD, which also gave the vibrations, and relaxed with its cell in r²SCAN (our DFT code). The gap with vibrations is from one snapshot, so its difference from the gap at rest is noisy. A gap is at Γ. It passes over one filled level for every 20 anions, and up to as many empty ones that are spread over fewer than ten atoms. The optical permittivity is from r²SCAN in VASP.", "check_against_measurements": {"summary": "This method failed its check, against internal photoemission from one group on 12 channels and photoemission from seven groups on silicon. Between channels, a change in the insulator's conduction edge over the channel's valence edge was 0.68 eV off (root mean square), where 0.5 was allowed and predicting no change gives 0.70. A change of insulator was 0.69 eV off for electrons, against 0.64, and 0.87 for holes, against 0.92. Without silica, both were about twice as far off as predicting no change. Against internal photoemission, the conduction edges of insulators other than silica lay 0.5 eV too low on silicon, on average, and 0.5 eV too high on germanium. Barriers for holes were 0.7 eV too high on average, and Al₂O₃'s and HfO₂'s on silicon 0.9 to 2.3 eV too high. Nine of the alloy channels weren't compared, SiGe among them. The channel's gap, which the barrier for electrons subtracts, is unchecked, as are the density, the permittivity and the bonds.", "properties": {}}, "caveats": ["By our own rule, a cell is partly crystallised if its cations' strongest Bragg peak is over half a perfect crystal's. Glassy ones have 0.15 to 0.4 of it, and some lie between.", "The hybrid's gaps of these glasses can miss those of real films by about 2 eV either way. Silica's is 9.9 eV against a measured 8.9 (Afanas'ev and Stesmans, 2000)."], "quench_ps": 14.4, "partly_crystallised": false, "density_g_cm3": 5.188, "optical_permittivity_zz": 3.512, "gap_ev": {"r2scan": 2.387, "hse06": 3.522, "dielectric_dependent_pbe0": 4.603, "dielectric_dependent_pbe0_with_vibrations": 4.43}, "cations": {"Ga": {"anions_around": 4.511, "median_bond_angstrom": 1.882}, "In": {"anions_around": 5.4, "median_bond_angstrom": 2.152}}, "largest_force_left_ev_angstrom": 0.059, "structure_from_learned_potential": {"lattice_angstrom": [[11.638, 0.0, 0.0], [0.0, 11.638, 0.0], [0.0, 0.0, 11.638]], "sites_fractional": [["Ga", 0.668, 0.9226, 0.2973], ["O", 0.7757, 0.9219, 0.9492], ["O", 0.2742, 0.7264, 0.6659], ["O", 0.4132, 0.2765, 0.7871], ["Ga", 0.4678, 0.6823, 0.8758], ["O", 0.6517, 0.3619, 0.8527], ["O", 0.5346, 0.2236, 0.014], ["Ga", 0.1713, 0.4256, 0.1623], ["O", 0.6543, 0.2339, 0.4209], ["In", 0.8917, 0.0602, 0.4843], ["Ga", 0.0721, 0.0238, 0.829], ["O", 0.0786, 0.0897, 0.9733], ["O", 0.4371, 0.9061, 0.6021], ["Ga", 0.8577, 0.6164, 0.7628], ["O", 0.2267, 0.4632, 0.7729], ["Ga", 0.6762, 0.2814, 0.0667], ["O", 0.2889, 0.8769, 0.3564], ["O", 0.0322, 0.9819, 0.3942], ["O", 0.6149, 0.1482, 0.7432], ["O", 0.0786, 0.7813, 0.5084], ["O", 0.5501, 0.9901, 0.3847], ["Ga", 0.3726, 0.9391, 0.9745], ["O", 0.1973, 0.2783, 0.9231], ["In", 0.7905, 0.1103, 0.7983], ["O", 0.2737, 0.3047, 0.1451], ["Ga", 0.5499, 0.2414, 0.8584], ["O", 0.8074, 0.3754, 0.041], ["O", 0.5234, 0.9882, 0.9452], ["Ga", 0.2053, 0.1711, 0.0547], ["O", 0.4182, 0.6597, 0.4729], ["Ga", 0.3879, 0.6162, 0.6252], ["Ga", 0.8913, 0.8507, 0.8674], ["O", 0.8127, 0.7695, 0.7493], ["Ga", 0.9199, 0.7797, 0.4694], ["Ga", 0.4297, 0.3085, 0.6291], ["O", 0.9061, 0.7834, 0.3107], ["Ga", 0.3007, 0.9076, 0.6874], ["Ga", 0.1482, 0.5133, 0.3984], ["O", 0.6579, 0.9625, 0.1451], ["O", 0.0295, 0.3648, 0.2241], ["Ga", 0.6362, 0.4822, 0.7347], ["Ga", 0.7224, 0.8355, 0.6371], ["Ga", 0.6557, 0.4978, 0.2281], ["O", 0.3714, 0.0426, 0.7574], ["O", 0.0991, 0.8471, 0.2026], ["Ga", 0.7655, 0.2511, 0.3102], ["O", 0.606, 0.5394, 0.3763], ["Ga", 0.1719, 0.1408, 0.5994], ["O", 0.7814, 0.5144, 0.6594], ["Ga", 0.2584, 0.9236, 0.2029], ["O", 0.3799, 0.4247, 0.3209], ["O", 0.7997, 0.1642, 0.6056], ["O", 0.1566, 0.1361, 0.7553], ["O", 0.6137, 0.7584, 0.558], ["In", 0.4598, 0.837, 0.4384], ["O", 0.716, 0.1783, 0.1814], ["Ga", 0.6316, 0.891, 0.896], ["O", 0.9843, 0.6148, 0.6557], ["Ga", 0.9325, 0.2804, 0.6344], ["O", 0.814, 0.6603, 0.4831], ["O", 0.0241, 0.1708, 0.5513], ["O", 0.7133, 0.6061, 0.1344], ["Ga", 0.8984, 0.4337, 0.1611], ["O", 0.6111, 0.7361, 0.928], ["Ga", 0.7336, 0.644, 0.9879], ["O", 0.0293, 0.8657, 0.9419], ["Ga", 0.0726, 0.9618, 0.0705], ["Ga", 0.6562, 0.2303, 0.5861], ["O", 0.1503, 0.4852, 0.0172], ["O", 0.8886, 0.6845, 0.9291], ["O", 0.3697, 0.8118, 0.864], ["O", 0.2198, 0.9945, 0.5629], ["O", 0.3281, 0.1013, 0.9761], ["O", 0.4047, 0.9348, 0.1405], ["O", 0.641, 0.9328, 0.7362], ["O", 0.8727, 0.2741, 0.7849], ["O", 0.9241, 0.994, 0.7776], ["O", 0.7517, 0.1532, 0.9674], ["O", 0.1651, 0.8993, 0.7728], ["O", 0.5707, 0.3836, 0.1608], ["O", 0.3942, 0.5784, 0.9628], ["In", 0.5163, 0.0727, 0.1161], ["Ga", 0.1974, 0.4031, 0.609], ["O", 0.9227, 0.9931, 0.13], ["Ga", 0.2958, 0.1722, 0.8333], ["Ga", 0.0051, 0.3107, 0.3866], ["Ga", 0.1022, 0.3712, 0.8381], ["O", 0.0643, 0.3556, 0.6837], ["O", 0.6063, 0.7801, 0.3273], ["O", 0.1843, 0.5607, 0.2527], ["Ga", 0.8172, 0.3899, 0.8812], ["Ga", 0.7812, 0.0404, 0.0766], ["O", 0.3943, 0.4584, 0.569], ["O", 0.228, 0.8827, 0.0263], ["O", 0.1407, 0.6551, 0.8876], ["O", 0.9055, 0.1965, 0.3527], ["O", 0.4979, 0.1636, 0.5578], ["O", 0.1739, 0.0591, 0.1718], ["O", 0.5874, 0.3661, 0.6285], ["O", 0.9042, 0.3763, 0.5051], ["O", 0.9695, 0.4624, 0.8779], ["Ga", 0.4236, 0.3277, 0.2076], ["Ga", 0.8974, 0.5325, 0.5317], ["O", 0.4575, 0.1789, 0.2582], ["O", 0.197, 0.5517, 0.5449], ["Ga", 0.2585, 0.5379, 0.9087], ["O", 0.2765, 0.2633, 0.5963], ["Ga", 0.5111, 0.028, 0.6832], ["O", 0.8432, 0.8943, 0.5493], ["Ga", 0.1609, 0.9083, 0.4455], ["Ga", 0.9423, 0.9339, 0.2725], ["Ga", 0.1285, 0.6758, 0.6201], ["Ga", 0.6652, 0.6782, 0.4332], ["O", 0.9601, 0.5746, 0.1212], ["O", 0.8021, 0.9907, 0.339], ["O", 0.1437, 0.3608, 0.4374], ["O", 0.0013, 0.5728, 0.4005], ["O", 0.5064, 0.5965, 0.7381], ["Ga", 0.5234, 0.1425, 0.3965], ["O", 0.7877, 0.409, 0.2727], ["Ga", 0.452, 0.512, 0.4212], ["O", 0.7422, 0.5443, 0.8621], ["Ga", 0.182, 0.804, 0.8982], ["Ga", 0.018, 0.586, 0.9715], ["In", 0.0371, 0.6791, 0.2453]]}, "structure_after_r2scan": {"lattice_angstrom": [[11.503, 0.073, 0.092], [0.073, 11.627, 0.068], [0.092, 0.068, 11.756]], "sites_fractional": [["Ga", 0.6708, 0.9248, 0.2988], ["O", 0.7741, 0.9221, 0.9481], ["O", 0.2758, 0.7249, 0.6659], ["O", 0.4126, 0.2756, 0.7892], ["Ga", 0.4687, 0.6793, 0.8759], ["O", 0.6516, 0.3595, 0.8532], ["O", 0.5328, 0.2247, 0.0175], ["Ga", 0.1701, 0.4265, 0.1597], ["O", 0.6543, 0.2347, 0.4196], ["In", 0.8919, 0.062, 0.4841], ["Ga", 0.0715, 0.0237, 0.8279], ["O", 0.0766, 0.0884, 0.9704], ["O", 0.4387, 0.9086, 0.6007], ["Ga", 0.86, 0.6135, 0.7641], ["O", 0.227, 0.4617, 0.7701], ["Ga", 0.6748, 0.2826, 0.0681], ["O", 0.2885, 0.8783, 0.3573], ["O", 0.0327, 0.9829, 0.393], ["O", 0.6147, 0.146, 0.7476], ["O", 0.0786, 0.7823, 0.5097], ["O", 0.5486, 0.9918, 0.3841], ["Ga", 0.3719, 0.9382, 0.977], ["O", 0.1928, 0.2784, 0.9226], ["In", 0.7912, 0.1127, 0.7989], ["O", 0.2742, 0.3052, 0.1437], ["Ga", 0.5491, 0.2392, 0.8626], ["O", 0.8083, 0.375, 0.0404], ["O", 0.523, 0.9886, 0.9485], ["Ga", 0.2012, 0.1713, 0.053], ["O", 0.4186, 0.6615, 0.4733], ["Ga", 0.3943, 0.6182, 0.6261], ["Ga", 0.891, 0.8492, 0.866], ["O", 0.8153, 0.7678, 0.7486], ["Ga", 0.9191, 0.7817, 0.4704], ["Ga", 0.4315, 0.3097, 0.6333], ["O", 0.9054, 0.7851, 0.3135], ["Ga", 0.3004, 0.9114, 0.6842], ["Ga", 0.154, 0.5111, 0.3944], ["O", 0.6573, 0.9646, 0.148], ["O", 0.0284, 0.366, 0.2222], ["Ga", 0.6381, 0.4802, 0.7364], ["Ga", 0.7206, 0.8309, 0.6384], ["Ga", 0.653, 0.4982, 0.2292], ["O", 0.3702, 0.0418, 0.7575], ["O", 0.0983, 0.8461, 0.2035], ["Ga", 0.7667, 0.2499, 0.3077], ["O", 0.6055, 0.5404, 0.3765], ["Ga", 0.1735, 0.1437, 0.5998], ["O", 0.784, 0.513, 0.6622], ["Ga", 0.2538, 0.9233, 0.2055], ["O", 0.3769, 0.4268, 0.3249], ["O", 0.8002, 0.1658, 0.6064], ["O", 0.1555, 0.1383, 0.7544], ["O", 0.6125, 0.7534, 0.5609], ["In", 0.4596, 0.8388, 0.4392], ["O", 0.7191, 0.1794, 0.1805], ["Ga", 0.6301, 0.89, 0.8955], ["O", 0.9871, 0.6127, 0.6554], ["Ga", 0.9329, 0.2808, 0.633], ["O", 0.8154, 0.6606, 0.4858], ["O", 0.0243, 0.1688, 0.5536], ["O", 0.7108, 0.6043, 0.1326], ["Ga", 0.8966, 0.4352, 0.1582], ["O", 0.6098, 0.7349, 0.9287], ["Ga", 0.733, 0.6422, 0.9874], ["O", 0.0289, 0.864, 0.9397], ["Ga", 0.0718, 0.9593, 0.0662], ["Ga", 0.6571, 0.2314, 0.5833], ["O", 0.15, 0.4858, 0.0163], ["O", 0.8876, 0.6838, 0.9287], ["O", 0.3701, 0.8096, 0.868], ["O", 0.2195, 0.9966, 0.5621], ["O", 0.3264, 0.1012, 0.9753], ["O", 0.4007, 0.9351, 0.1414], ["O", 0.6365, 0.927, 0.7367], ["O", 0.8758, 0.2746, 0.7847], ["O", 0.9239, 0.9933, 0.7764], ["O", 0.7529, 0.1549, 0.9674], ["O", 0.1662, 0.8995, 0.7721], ["O", 0.5683, 0.3853, 0.1629], ["O", 0.3957, 0.571, 0.9587], ["In", 0.5121, 0.0729, 0.1185], ["Ga", 0.1997, 0.4053, 0.6067], ["O", 0.9214, 0.9899, 0.1291], ["Ga", 0.294, 0.1717, 0.8335], ["Ga", 0.0043, 0.316, 0.3846], ["Ga", 0.1002, 0.3705, 0.8325], ["O", 0.0645, 0.3574, 0.68], ["O", 0.6105, 0.782, 0.3304], ["O", 0.1848, 0.5604, 0.2484], ["Ga", 0.8177, 0.3886, 0.8821], ["Ga", 0.7805, 0.0403, 0.0748], ["O", 0.3964, 0.4602, 0.5715], ["O", 0.2258, 0.8813, 0.0247], ["O", 0.1422, 0.6549, 0.8849], ["O", 0.9078, 0.1991, 0.3547], ["O", 0.5015, 0.1627, 0.5605], ["O", 0.1697, 0.0592, 0.1684], ["O", 0.5895, 0.3658, 0.6308], ["O", 0.904, 0.3777, 0.5053], ["O", 0.9694, 0.4647, 0.8763], ["Ga", 0.4204, 0.3295, 0.2112], ["Ga", 0.9004, 0.533, 0.5341], ["O", 0.4563, 0.1807, 0.2618], ["O", 0.1977, 0.5518, 0.5392], ["Ga", 0.2587, 0.5341, 0.9048], ["O", 0.2799, 0.2644, 0.5954], ["Ga", 0.5123, 0.0281, 0.6844], ["O", 0.8391, 0.8958, 0.5488], ["Ga", 0.1605, 0.9097, 0.4484], ["Ga", 0.9452, 0.9349, 0.2721], ["Ga", 0.1312, 0.6747, 0.6178], ["Ga", 0.6659, 0.6769, 0.435], ["O", 0.9588, 0.5769, 0.1205], ["O", 0.8035, 0.9952, 0.3397], ["O", 0.1452, 0.359, 0.4352], ["O", 0.0036, 0.5707, 0.3998], ["O", 0.5094, 0.5952, 0.7388], ["Ga", 0.5229, 0.1441, 0.3984], ["O", 0.7865, 0.4087, 0.2714], ["Ga", 0.4502, 0.5132, 0.4225], ["O", 0.7413, 0.5428, 0.8636], ["Ga", 0.1869, 0.8026, 0.8961], ["Ga", 0.0188, 0.5865, 0.971], ["In", 0.0343, 0.677, 0.2459]]}, "run_times": ["r²SCAN and HSE06 on the channel's crystal in our DFT code (8 atoms): 26 s on 16 vCPUs (Intel Xeon).", "melt, quench and vibrations of the glass with PET-MAD, 6 runs (125 atoms): 2,489 to 2,679 s each on 4 vCPUs (AMD EPYC).", "r²SCAN relaxation of the glass in our DFT code, 6 runs (125 atoms): 216 to 1,384 s each on 16 vCPUs (AMD EPYC, Intel Xeon).", "levels of the glass in our DFT code, once with HSE06 and twice with dielectric-dependent PBE0, 6 runs (125 atoms): 397 to 1,315 s each on 16 vCPUs (AMD EPYC, Intel Xeon).", "melt and quench of the insulator on the channel with PET-MAD, 10 runs (239 atoms): 764 to 2,021 s each on 16 vCPUs (AMD EPYC, Intel Xeon).", "r²SCAN relaxation of the stack in our DFT code, 10 runs (239 atoms): 159 to 320 s each on 16 vCPUs (AMD EPYC, Intel Xeon)."]}